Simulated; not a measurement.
{"formula": "Rb2CrO4", "space_group": "Pnma", "property": "Seebeck coefficient against doping and temperature", "of": {"carriers": "holes"}, "method": {"name": "Boltzmann equation at a constant relaxation time, on HSE06's bands with spin–orbit coupling, as our own script fitted them to its levels and r²SCAN's", "program": "The DFT code and BoltzTraP2 26.3.1", "known_error": "In our only tests with gaps over 1 eV in r²SCAN, on three oxides and TiCoSb, whose gaps reach 2.2 eV, it fell short of all 14 measured coefficients, typically by a third. Our checks add no k-points between the lines that a note describes, so a value can occasionally be off by several times what they show, above all where many bands cross near an edge, as in a supercell."}, "notes": ["Each mass is that of one parabolic band with as many holes and the same conductivity or Seebeck coefficient.", "The values without an axis are for grains of all orientations side by side.", "While one sign of carrier conducts, the coefficient depends on how the relaxation time changes with energy, and not on its length. The second set of values has scattering in proportion to the density of states, which in doped crystals missed measurements by more, nearly always falling short, and sometimes had the wrong sign.", "Doping only moves the Fermi level in the static crystal's bands, which is crude at 10²¹ per cm³. Phonon drag and polarons are left out, and whether the crystal can be so doped or so heated isn't calculated.", "The remaining notes are on the crystal's structure and ground state.", "In a chromate or an alkali metal's vanadate, the gap in r²SCAN can be too wide, as four were by 15 to 23% in our tests."], "caution": "Some of these results are doubtful; see the notes after them.", "structure": {"cell": {"a": 8.007, "b": 6.042, "c": 10.714}, "sites": [["Rb", "4c", 0.0161, 0.25, 0.1964], ["Rb", "4c", 0.3327, 0.25, 0.9106], ["Cr", "4c", 0.2666, 0.25, 0.5786], ["O", "4c", 0.2053, 0.25, 0.4319], ["O", "4c", 0.471, 0.25, 0.5863], ["O", "8d", 0.1928, 0.0279, 0.6476]], "relaxed_in": "r²SCAN", "starting_structure": "a measured one from the Crystallography Open Database"}, "values": {"net_doping_per_cm3": [1e+18, 1e+19, 1e+20, 1e+21], "seebeck_coefficient_microvolt_per_K": {"300 K": [783, 585, 388, 199], "600 K": [851, 652, 454, 256], "900 K": [881, 682, 484, 285]}, "seebeck_coefficient_with_scattering_by_density_of_states_microvolt_per_K": {"300 K": [684, 486, 290, 117], "600 K": [795, 597, 399, 205], "900 K": [846, 647, 449, 252]}, "seebeck_coefficient_by_axis_microvolt_per_K": {"a": {"300 K": [798, 600, 402, 206], "600 K": [840, 642, 443, 243], "900 K": [863, 664, 466, 266]}, "b": {"300 K": [764, 566, 371, 197], "600 K": [878, 680, 482, 288], "900 K": [910, 711, 513, 315]}, "c": {"300 K": [null, null, null, null], "600 K": [null, null, null, null], "900 K": [null, null, null, null]}}, "conductivity_over_relaxation_time_1e18_per_ohm_m_s": {"300 K": [0.0024, 0.024, 0.24, 2.1], "600 K": [0.0013, 0.013, 0.13, 1.2], "900 K": [0.00089, 0.0089, 0.089, 0.85]}, "conductivity_over_relaxation_time_by_axis_1e18_per_ohm_m_s": {"a": {"300 K": [0.0041, 0.041, 0.41, 3.8], "600 K": [0.0023, 0.023, 0.23, 2.1], "900 K": [0.0014, 0.014, 0.14, 1.3]}, "b": {"300 K": [0.0017, 0.017, 0.17, 1.4], "600 K": [0.001, 0.01, 0.1, 0.97], "900 K": [0.00079, 0.0079, 0.078, 0.77]}, "c": {"300 K": [null, null, null, null], "600 K": [null, null, null, null], "900 K": [null, null, null, null]}}, "fermi_level_below_the_valence_band_top_eV": {"300 K": [-0.17, -0.11, -0.05, 0.01], "600 K": [-0.41, -0.29, -0.18, -0.05], "900 K": [-0.67, -0.5, -0.32, -0.13]}, "conductivity_mass_in_electron_masses": {"300 K": [12, 12, 12, 13], "600 K": [21, 21, 21, 23], "900 K": [32, 32, 32, 33]}, "seebeck_mass_in_electron_masses": {"300 K": [9.4, 9.4, 9.4, 9.5], "600 K": [8.0, 8.0, 7.9, 7.7], "900 K": [6.7, 6.7, 6.7, 6.5]}, "highest_power_factor_over_relaxation_time_1e10_W_per_m_K2_s": {"300 K": 8.4, "600 K": 8.2, "900 K": 6.9}, "doping_at_that_power_factor_per_cm3": {"300 K": 1e+21, "600 K": 1e+21, "900 K": 1e+21}, "seebeck_coefficient_at_that_power_factor_microvolt_per_K": {"300 K": 199, "600 K": 256, "900 K": 285}, "gap_of_these_bands_eV": 4.6}, "ground_state": {"method": "r²SCAN", "program": "dft", "energy_above_hull_meV_per_atom": 0, "magnetic_order": "none"}, "notes_on_the_results": {"notes": ["The holes are so heavy that they may hop rather than move in bands, which the calculation assumes.", "The bands are r²SCAN's, corrected by a fit to HSE06's own levels at 27 k-points. Near the edges the fit misses a point that is left out of it by about 2 meV, on average.", "The bands have a gap of 4.60 eV, against a gap of 3.42 eV in r²SCAN with spin–orbit coupling.", "Within 0.3 eV of their top, the valence bands have maxima at Γ (one valley), at the zone-boundary point k = (0, 0.5, 0.5) (one valley, 0.04 eV lower), at Γ (one valley, 0.08 eV lower), at the zone-boundary point k = (0, 0.5, 0) (one valley, shared by 2 bands, 0.08 eV lower) and further off at other points. Here k is in the reciprocal axes of the conventional cell. Valleys with a barrier of under 15 meV between them count as one. Where two bands cross, the interpolation can make the crossing look like a valley.", "The sums count the calculated bands' states within 1.2 eV of the band edges, with BoltzTraP2's limit on the Fermi function's argument (fd._FD_XMAX) set to 60. For the second set, our script finds the mean squared velocity at each energy in bins of 0.005 meV, on up to eight randomly shifted k-meshes.", "BoltzTraP2 interpolated the bands from 84 k-points that symmetry leaves distinct, and misses further points near the edges by about 3 meV. The crystal's lattice planes lie up to 10.7 Å apart, so each k-point near a band edge was put on a line of 12 across the zone, at right angles to those planes. As a check, the sums were repeated with lines of half as many, and with a Fourier series that is smoother from one line to the next, each time with other random shifts. That changes the given tables of Seebeck coefficients and conductivities by 4% or less, with a coefficient's size taken as at least 86 μV/K and at most 500. Any that it changes by over 5%, or doesn't give, is null, as is an axis's coefficient wherever its conductivity is. So is any mass or power factor that rests on one, or itself changes by over 10%, or whose best doping isn't settled.", "The highest power factor is sought among the dopings of 10¹⁷ to 10²¹ per cm³ that give the coefficient the carriers' own sign, and leave the Fermi level within 0.5 eV of the gap. At 300, 600 and 900 K it is still rising at one of those limits."]}, "run_times": {"this_property": ["r²SCAN+SOC single point with band energies, 3 runs (28 atoms, 24 k-points): from 22 s (bands at 5 k-points) to 29 s (bands at 24 k-points) on 16 vCPUs, summing to 75 s.", "Gaussian-process model of a hybrid's correction to the bands, 3 runs: 1 to 2 s each on 4 vCPUs (Intel Xeon), summing to 4 s.", "HSE06+SOC single point with band energies, 3 runs (28 atoms, 8 k-points, light settings): from 87 s (bands at 4 k-points) to 2.4 min (bands at 9 k-points) on 32 vCPUs (AMD EPYC), summing to 5.7 min.", "r²SCAN+SOC single point with band energies (28 atoms, 24 k-points, bands at 66 k-points): 1.9 min on 16 vCPUs (Intel Xeon).", "BoltzTraP2, band interpolation and Boltzmann transport, 3 runs (28 atoms, 22 bands): from 11 s (84 irreducible k-points) to 14 s (47 irreducible k-points) on 4 vCPUs (AMD EPYC), summing to 39 s.", "BoltzTraP2, band interpolation and search for valleys (28 atoms, 22 bands, 24 irreducible k-points): 2 s on 4 vCPUs (AMD EPYC).", "Together these used 3.9 vCPU-hours."]}}